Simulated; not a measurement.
{"material": "amorphous SiO₂/largely crystalline HfO₂ with an oxide layer of 50% Al and 50% P", "family": "dipole layers between amorphous silica and largely crystalline hafnia", "design": {"dopant": "P", "codopant": "Al", "share": 50}, "added_cations_1e14_per_cm2": {"Al": 3.63, "P": 3.63}, "method": "Learned potentials made this structure. NEP89 quenched the two films, and PET-MAD relaxed them, and then, with every mass set to 25 u, melted the middle of the stack at 5000 K, held it at 3200 K for 4.5 ps, cooled it to 1400 K in 9 ps and then to 100 K, and relaxed it. r²SCAN at 500 eV (PAW, Γ point, dipole correction) then relaxed it for up to 12 steps, towards 0.12 eV/Å. Atoms tagged 0 stayed where the potentials put them, and those tagged 2 moved as one body. The undoped stacks' and crystalline oxides' values were calculated beforehand in the DFT code, with the same PAW files. A threshold shift is the vacuum step of a blank, which is the same stack with a layer of HfO₂, less this stack's. In trials with P alone, no chain of bonds joined the silica to the hafnia in 3 of 16 cells. The shift of such a cell is that of two separate faces with the oxide between them, and not of a bonded gate stack.", "check_against_measurements": "This method missed its check: for six elements, differences between mean shifts were 0.32 V off, where 0.25 was allowed and predicting no change gives 0.44. That supports a large change's direction, and not its size. The other quantities are unchecked. Measured with Al alone, in other stacks: +40 mV for each 10¹⁴/cm² (Suarez-Segovia et al., IEEE Electron Device Letters), and +0.12 V for 0.56 nm of its oxide (Zheng et al., IEEE Transactions on Electron Devices, 2022). No measured shift was compared for P.", "limits": "There is no silicon channel, gate metal or fixed charge, and the layer was put at the interface by hand. The potentials have no explicit long-range electrostatics. PET-MAD's energies favour large dipoles more than r²SCAN's do, so it probably exaggerates differences between layers. The slab's free faces can set its gap. The melt's height is fixed by an assumed volume for each oxide, which the added thickness mostly repeats.", "note": "This is one small glass. Its step scatters from glass to glass by 0.6 to 1.2 V, depending on the layer, so only the mean of many is a prediction. A state's shares are as the DFT code divides it among the atoms, and another division would give other shares.", "zero_of_the_shifts": "The blank only adds HfO₂ to HfO₂, which should shift nothing, yet its vacuum step lies 0.26 ± 0.05 V from that of the stack with no layer, for an unknown cause. So the zero of these shifts is unsure by about that much, and those from the blank were mostly more negative than the measured ones. This layer's mean shift is negative from the blank and positive from the stack with no layer, so the calculation doesn't show which way it moves a threshold.", "threshold_shift_of_all_cells_V": {"mean": -0.025, "standard_error": 0.11, "cells": 124, "mean_from_the_stack_with_no_layer": 0.246}, "r2SCAN": {"vacuum_step_hafnia_less_silica_eV": -3.145, "slab_gap_eV": 3.173, "highest_filled_state_shares": {"O": 0.95, "Si": 0.04, "Hf": 0.01, "P": 0.0, "Al": 0.0}, "lowest_empty_state_shares": {"O": 0.39, "Si": 0.0, "Hf": 0.6, "P": 0.0, "Al": 0.0}, "threshold_shift_V": 1.45, "largest_force_left_eV_per_angstrom": 0.116, "dopants": {"Al": {"effective_coordination_number": 4.56, "oxygen_bond_angstrom": 1.83, "share_of_its_oxygens_on_Si": 0.07, "share_of_its_oxygens_on_Hf": 0.8}, "P": {"effective_coordination_number": 3.94, "oxygen_bond_angstrom": 1.537, "share_of_its_oxygens_on_Si": 0.07, "share_of_its_oxygens_on_Hf": 0.73}}, "Si_O_Si_bridges": 47, "oxygens_on_one_Si": 3, "O_O_bonds": 0}, "structure_from_the_learned_potentials": {"cell_angstrom": [10.5, 10.5, 30.0], "elements": "O O O O O Si Si O O O O O O O Si O O Si O O O Si Si Si Si O O Si O O O Si O Si O O O O O O O Si O O O Si O Si O O Si Si O O Si O Si O O Si Si O O O Si O Si O O Si O Si O O O O Hf Hf O Hf Hf O O O O O O O O Hf O O Hf Hf O Hf O Hf Hf O O O Hf O Hf Hf O Hf O Hf O O O O Hf O Hf Hf O Hf O Hf O Hf O O O O O O O O O O O O O O O Hf Hf Hf O O O O P O Al O O O O O Al Al O P O P O P Al O O O O O", "tags": "000100001100000111100001011101001111100100100110101111101101001110011110211212212211111222212122211111211222112122121222111211122212112221212112111111111111111111111111", "positions_angstrom": [[8.595, 2.858, 5.466], [7.49, 2.323, 7.777], [4.572, 2.184, 8.061], [4.246, 6.208, 12.26], [8.938, 7.068, 8.718], [7.246, 3.088, 6.368], [4.482, 1.883, 6.472], [7.182, 4.684, 6.65], [7.754, 3.198, 12.041], [4.956, 0.019, 9.534], [0.291, 10.341, 8.131], [3.583, 8.041, 6.014], [9.866, 8.601, 6.425], [5.073, 6.066, 6.579], [10.054, 2.414, 6.068], [9.935, 4.619, 11.789], [1.811, 5.363, 12.312], [4.986, 1.648, 9.563], [3.745, 2.056, 10.543], [5.875, 2.416, 5.788], [7.478, 7.368, 6.616], [3.532, 6.531, 6.618], [8.811, 2.454, 8.699], [4.374, 7.818, 12.057], [6.568, 6.095, 7.153], [8.766, 3.766, 9.599], [2.47, 9.998, 10.592], [3.9, 2.046, 12.159], [2.935, 6.519, 8.139], [3.368, 4.859, 10.215], [10.207, 0.818, 5.731], [3.209, 9.513, 6.602], [3.642, 3.589, 12.603], [10.338, 8.389, 12.76], [0.795, 9.695, 12.702], [2.84, 0.931, 12.758], [9.089, 1.18, 9.608], [2.65, 5.409, 5.805], [6.499, 6.269, 8.774], [6.338, 2.126, 10.31], [4.184, 0.282, 6.227], [2.167, 3.931, 6.346], [0.955, 5.677, 9.814], [8.343, 9.506, 8.243], [10.048, 2.59, 7.679], [7.666, 6.805, 9.765], [5.389, 1.66, 12.637], [9.527, 10.202, 9.141], [7.808, 5.711, 10.935], [0.786, 3.398, 5.642], [3.308, 4.971, 11.845], [2.321, 9.976, 12.211], [9.563, 9.425, 10.535], [4.314, 8.164, 10.454], [0.55, 5.72, 11.39], [2.064, 4.099, 7.98], [3.731, 9.483, 9.691], [3.12, 8.656, 12.721], [1.741, 9.798, 6.007], [8.505, 4.267, 11.1], [8.673, 8.107, 7.449], [3.147, 9.31, 8.204], [0.103, 7.237, 11.68], [5.644, 8.237, 12.914], [8.122, 9.288, 11.375], [3.262, 2.797, 5.941], [2.335, 5.307, 9.051], [7.298, 8.157, 10.562], [7.311, 0.14, 11.424], [6.894, 1.67, 11.938], [8.772, 8.793, 12.79], [0.245, 10.005, 6.541], [3.928, 2.725, 24.467], [5.107, 4.231, 16.327], [8.099, 1.358, 16.227], [1.486, 2.724, 24.528], [9.144, 0.868, 20.35], [2.636, 4.474, 24.102], [9.136, 7.973, 22.513], [3.237, 8.122, 17.071], [0.047, 6.223, 23.003], [9.177, 9.728, 24.463], [4.471, 6.208, 20.766], [4.972, 0.912, 18.896], [2.064, 7.592, 19.341], [5.085, 9.667, 20.892], [10.101, 7.973, 19.103], [9.176, 2.728, 24.466], [6.735, 2.726, 24.52], [2.635, 0.973, 24.101], [6.416, 0.976, 22.702], [7.878, 9.595, 20.531], [7.882, 4.475, 24.094], [3.444, 4.346, 20.443], [1.486, 9.722, 24.526], [0.049, 2.725, 22.997], [9.138, 0.982, 22.51], [8.21, 9.888, 16.24], [3.489, 1.065, 20.394], [7.571, 8.901, 17.912], [4.315, 3.75, 18.701], [4.66, 8.532, 18.611], [2.635, 7.972, 24.103], [7.403, 4.031, 19.552], [3.09, 4.347, 17.197], [5.297, 6.226, 22.993], [6.412, 4.476, 22.703], [7.882, 7.974, 24.095], [5.883, 6.292, 15.016], [8.379, 2.58, 14.731], [3.888, 0.976, 22.516], [2.09, 5.017, 19.13], [6.736, 6.226, 24.519], [3.929, 9.728, 24.473], [8.399, 6.824, 18.088], [3.887, 7.98, 22.516], [3.788, 8.062, 20.395], [7.885, 0.976, 24.093], [1.164, 0.974, 22.712], [0.051, 9.723, 22.996], [7.477, 1.2, 19.239], [9.056, 4.653, 20.374], [2.498, 2.676, 20.9], [5.298, 2.725, 22.994], [0.058, 6.089, 20.934], [3.384, 6.21, 16.977], [9.803, 2.761, 20.732], [1.162, 4.476, 22.716], [1.488, 6.223, 24.534], [3.931, 6.226, 24.47], [1.641, 9.795, 17.883], [6.736, 9.726, 24.521], [10.359, 9.673, 20.866], [8.025, 6.753, 20.09], [9.133, 4.481, 22.511], [3.884, 4.479, 22.513], [9.177, 6.225, 24.475], [0.97, 3.816, 17.063], [1.164, 7.97, 22.714], [6.297, 9.872, 19.25], [5.297, 9.726, 22.997], [6.045, 2.726, 19.119], [7.711, 1.364, 13.478], [6.413, 7.976, 22.704], [0.989, 1.316, 16.471], [10.402, 0.763, 18.685], [6.271, 5.133, 15.91], [10.128, 9.516, 15.703], [8.994, 8.181, 20.662], [2.341, 1.592, 18.564], [6.987, 5.736, 17.172], [9.81, 5.414, 18.597], [1.328, 7.729, 16.33], [0.117, 7.586, 14.188], [0.783, 6.273, 19.302], [1.024, 9.087, 19.544], [2.469, 9.826, 20.422], [1.246, 0.797, 17.922], [2.551, 3.081, 15.476], [0.02, 8.025, 15.656], [7.016, 9.045, 15.126], [1.1, 2.851, 15.892], [5.692, 8.05, 14.629], [4.311, 8.573, 15.609], [9.353, 7.285, 16.325], [5.138, 2.711, 20.868], [10.465, 2.865, 14.877], [7.314, 4.216, 15.211]]}, "structure_after_r2SCAN": {"cell_angstrom": [10.5, 10.5, 30.0], "elements": "O O O O O Si Si O O O O O O O Si O O Si O O O Si Si Si Si O O Si O O O Si O Si O O O O O O O Si O O O Si O Si O O Si Si O O Si O Si O O Si Si O O O Si O Si O O Si O Si O O O O Hf Hf O Hf Hf O O O O O O O O Hf O O Hf Hf O Hf O Hf Hf O O O Hf O Hf Hf O Hf O Hf O O O O Hf O Hf Hf O Hf O Hf O Hf O O O O O O O O O O O O O O O Hf Hf Hf O O O O P O Al O O O O O Al Al O P O P O P Al O O O O O", "tags": "000100001100000111100001011101001111100100100110101111101101001110011110211212212211111222212122211111211222112122121222111211122212112221212112111111111111111111111111", "positions_angstrom": [[8.595, 2.858, 5.466], [7.49, 2.323, 7.777], [4.572, 2.184, 8.061], [4.266, 6.243, 12.279], [8.938, 7.068, 8.718], [7.246, 3.088, 6.368], [4.482, 1.883, 6.472], [7.182, 4.684, 6.65], [7.773, 3.241, 12.076], [4.983, 0.027, 9.538], [0.291, 10.341, 8.131], [3.583, 8.041, 6.014], [9.866, 8.601, 6.425], [5.073, 6.066, 6.579], [10.054, 2.414, 6.068], [9.949, 4.648, 11.815], [1.842, 5.361, 12.324], [5.019, 1.657, 9.557], [3.805, 2.076, 10.564], [5.875, 2.416, 5.788], [7.478, 7.368, 6.616], [3.532, 6.531, 6.618], [8.811, 2.454, 8.699], [4.374, 7.851, 12.05], [6.568, 6.095, 7.153], [8.785, 3.758, 9.621], [2.503, 10.047, 10.59], [3.96, 2.075, 12.176], [2.935, 6.519, 8.139], [3.377, 4.876, 10.22], [10.207, 0.818, 5.731], [3.209, 9.513, 6.602], [3.706, 3.622, 12.61], [10.374, 8.445, 12.742], [0.812, 9.765, 12.676], [2.902, 0.956, 12.775], [9.082, 1.176, 9.61], [2.65, 5.409, 5.805], [6.499, 6.269, 8.774], [6.375, 2.132, 10.321], [4.184, 0.282, 6.227], [2.167, 3.931, 6.346], [0.964, 5.685, 9.831], [8.343, 9.506, 8.243], [10.048, 2.59, 7.679], [7.664, 6.818, 9.757], [5.448, 1.692, 12.674], [9.527, 10.202, 9.141], [7.825, 5.731, 10.934], [0.786, 3.398, 5.642], [3.344, 4.996, 11.844], [2.35, 10.024, 12.203], [9.573, 9.424, 10.539], [4.305, 8.178, 10.451], [0.581, 5.734, 11.408], [2.064, 4.099, 7.98], [3.745, 9.502, 9.677], [3.115, 8.683, 12.719], [1.741, 9.798, 6.007], [8.527, 4.295, 11.103], [8.673, 8.107, 7.449], [3.147, 9.31, 8.204], [0.16, 7.257, 11.714], [5.645, 8.328, 12.884], [8.135, 9.29, 11.379], [3.262, 2.797, 5.941], [2.335, 5.307, 9.051], [7.301, 8.167, 10.568], [7.338, 0.15, 11.465], [6.93, 1.689, 11.936], [8.797, 8.796, 12.795], [0.245, 10.005, 6.541], [4.014, 2.917, 24.491], [5.18, 4.45, 16.304], [8.149, 1.606, 16.202], [1.572, 2.916, 24.551], [9.254, 1.062, 20.366], [2.722, 4.665, 24.126], [9.222, 8.165, 22.537], [3.314, 8.335, 17.073], [0.133, 6.415, 23.027], [9.262, 9.92, 24.487], [4.582, 6.406, 20.798], [5.098, 1.104, 18.911], [2.159, 7.789, 19.395], [5.195, 9.86, 20.916], [10.208, 8.166, 19.133], [9.262, 2.92, 24.489], [6.82, 2.917, 24.544], [2.721, 1.165, 24.124], [6.502, 1.168, 22.726], [7.993, 9.779, 20.546], [7.968, 4.667, 24.118], [3.543, 4.554, 20.446], [1.572, 9.914, 24.55], [0.135, 2.917, 23.021], [9.224, 1.174, 22.533], [8.24, 10.132, 16.171], [3.608, 1.265, 20.402], [7.664, 9.121, 17.882], [4.428, 3.963, 18.713], [4.758, 8.727, 18.63], [2.721, 8.164, 24.127], [7.49, 4.224, 19.634], [3.205, 4.547, 17.183], [5.383, 6.418, 23.017], [6.497, 4.668, 22.727], [7.968, 8.166, 24.119], [6.012, 6.512, 15.044], [8.445, 2.752, 14.626], [3.974, 1.168, 22.539], [2.176, 5.223, 19.173], [6.821, 6.418, 24.542], [4.014, 9.92, 24.496], [8.465, 7.02, 18.085], [3.973, 8.171, 22.54], [3.897, 8.261, 20.4], [7.971, 1.168, 24.116], [1.25, 1.166, 22.735], [0.137, 9.915, 23.02], [7.592, 1.4, 19.284], [9.169, 4.827, 20.386], [2.625, 2.874, 20.915], [5.384, 2.917, 23.018], [0.145, 6.301, 20.967], [3.441, 6.415, 17.013], [9.922, 2.947, 20.784], [1.248, 4.668, 22.74], [1.574, 6.415, 24.557], [4.017, 6.418, 24.493], [1.744, 9.994, 17.907], [6.822, 9.918, 24.545], [10.468, 9.863, 20.896], [8.116, 6.956, 20.1], [9.219, 4.673, 22.534], [3.97, 4.671, 22.537], [9.262, 6.416, 24.498], [1.066, 4.019, 17.078], [1.25, 8.162, 22.738], [6.418, 10.062, 19.263], [5.383, 9.918, 23.021], [6.153, 2.922, 19.129], [7.82, 1.401, 13.497], [6.499, 8.168, 22.728], [1.081, 1.517, 16.506], [10.55, 0.986, 18.748], [6.376, 5.317, 15.892], [10.153, 9.685, 15.691], [9.098, 8.361, 20.675], [2.49, 1.784, 18.563], [7.097, 5.866, 17.183], [9.894, 5.606, 18.626], [1.407, 7.965, 16.341], [0.187, 7.716, 14.213], [0.865, 6.476, 19.327], [1.128, 9.286, 19.567], [2.576, 10.029, 20.442], [1.371, 0.999, 17.945], [2.627, 3.269, 15.471], [0.089, 8.204, 15.659], [7.036, 9.262, 15.1], [1.181, 3.054, 15.904], [5.74, 8.233, 14.594], [4.379, 8.749, 15.612], [9.462, 7.432, 16.364], [5.258, 2.894, 20.883], [10.533, 3.047, 14.911], [7.382, 4.39, 15.167]]}, "run_times": ["melt and quench of 2 cells with the learned potential PET-MAD, 64 runs (168 atoms): 2,604 to 7,128 s each on 4 vCPUs (AMD EPYC, Intel Xeon).", "r²SCAN relaxation, 127 runs (168 atoms): 114 to 1,436 s each on 16 vCPUs (AMD EPYC, Intel Xeon).", "HSE06 single point, 4 runs (168 atoms): 409 to 771 s each on 16 vCPUs (AMD EPYC, Intel Xeon)."]}